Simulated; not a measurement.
{"formula": "BaAg2SiTe3Se", "space_group": "Cm", "property": "electric field gradients and quadrupole couplings", "method": {"name": "r²SCAN+rVV10", "program": "dft", "known_error": "In our tests on 74 crystals, 83 quadrupole couplings of various elements lay typically 10% from the measured ones, and within 25% four times in five, though small ones can be far off."}, "notes": ["The gradients are for atoms at rest. Vzz is the tensor's principal value of largest size. A coupling is the size of eQVzz/h, for the isotope's tabulated quadrupole moment Q (Stone, IAEA, INDC(NDS)-0833, 2021). A site's number counts its element's sites in the structure's order.", "Spin–orbit coupling is left out, which can move the gradients at and beside Te. In our tests it moved some heavy elements' by next to nothing, and Bi's in Bi₂Se₃ by over half.", "The remaining notes are on the crystal's structure and ground state.", "r²SCAN+rVV10 puts Cu's and Ag's filled d levels too high, so such a compound's gap is typically 0.6 to 1.1 eV too narrow, and can close."], "caution": "Some of these results are doubtful; see the notes after them.", "values": {"sites": {"Ag": {"Vzz_1e21_V_per_m2": 9.54, "asymmetry": 0.15}, "Ba": {"Vzz_1e21_V_per_m2": 1.82, "asymmetry": 0.69, "Vzz_axis": "towards a neighbouring Se", "isotope": "137Ba", "quadrupole_coupling_size_MHz": 10.4, "highest_NQR_line_MHz": 5.58}, "Si": {"Vzz_1e21_V_per_m2": 0.82, "asymmetry": 0.92}, "Te1": {"Vzz_1e21_V_per_m2": 39.6, "asymmetry": 0.67}, "Te2": {"Vzz_1e21_V_per_m2": 39.6, "asymmetry": 0.66}, "Se": {"Vzz_1e21_V_per_m2": 24.5, "asymmetry": 0.63}}}, "structure": {"cell": {"a": 8.71, "b": 10.627, "c": 6.682, "beta": 129}, "sites": [["Ag", "4b", 0, 0.2455, 0], ["Ba", "2a", 0.4704, 0, 0.4631], ["Si", "2a", 0.9923, 0, 0.5172], ["Te", "2a", 0.6442, 0, 0.1039], ["Te", "4b", 0.1497, 0.1951, 0.5064], ["Se", "2a", 0.0096, 0, 0.8706]], "relaxed_in": "r²SCAN+rVV10", "starting_structure": "a calculated one from the Open Quantum Materials Database"}, "ground_state": {"method": "r²SCAN+rVV10", "program": "dft", "energy_above_hull_meV_per_atom": 38, "magnetic_order": "none"}, "notes_on_the_results": {"notes": ["Where the asymmetry is near 1, Vzz's sign and axis say little."]}, "run_times": {"this_property": ["r²SCAN+rVV10 single point with electric field gradients (8 atoms, 168 k-points): 33 s on 4 vCPUs (AMD EPYC)."]}}